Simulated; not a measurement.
{"formula": "CuCl", "space_group": "Fm-3m", "property": "orbital make-up of the electronic states", "method": {"name": "r²SCAN, with Löwdin's projections of the states", "program": "our DFT code", "known_error": "In our tests on 61 crystals, our DFT code and VASP agreed within 0.05 eV on a centre and 1 point on a share nine times in ten, but another choice of orbitals often changes a share by 10 to 60% of itself, and typically moves a centre by 0.1 eV, or by 0.3 for an early metal's d and 0.7 for a metal's p."}, "notes": ["Our DFT code projects the states on free atoms' orbitals, made orthogonal by Löwdin's method, and our own script averages over energy, so counts and shares are approximate.", "A shell's centre is the mean energy of the middle 80% of its filled states, over all its element's atoms, and its marks are the means around their 10% and 90% points. Its count includes its share of the bonds, so a formally empty shell has one too.", "Energies are from the valence-band top, and states are counted down to −12 eV, or −17 for Cl 3p. A shell may have gaps between its marks, so its centre is a mean and needn't be a level. Weight in a distant band can pull a mark far out, and the centre too.", "The shares of the highest filled and the lowest empty state are means over any states that are degenerate with them. Those within 0.3 eV can differ, since a flatter band nearby can outweigh that state.", "The remaining notes are on the crystal's structure and ground state.", "Another structure of this formula, one from Alexandria in space group I4/m, lies 165 meV per atom below the crystal.", "r²SCAN binds monovalent Cu in halides too weakly against divalent Cu and the metal, by 0.3 to 0.5 eV for each Cu atom in our tests against measurement. So it makes the real CuCl, CuBr and CuI unstable, and halides with less Cu too stable.", "r²SCAN puts Cu's and Ag's filled d levels too high, so such a compound's gap is typically 1 to 2 eV too narrow, and can close."], "caution": "Some of these results are doubtful; see the notes after them.", "values": {"filled_shells": {"Cu 3d": {"electrons_per_atom": 9.9, "centre_eV": -1.21, "lower_mark_eV": -2.5, "upper_mark_eV": -0.6}, "Cl 3p": {"electrons_per_atom": 5.6, "centre_eV": -5.52, "lower_mark_eV": -7.0, "upper_mark_eV": -2.8}}, "shares_within_0.3_eV_of_the_valence_band_top_percent": {"Cu 3d": 76, "Cl 3p": 22, "the rest": 1}, "shares_within_0.3_eV_of_the_conduction_band_bottom_percent": {"Cl 3p": 3, "the rest": 97}, "shares_of_the_highest_filled_state_percent": {"Cu 3d": 74, "Cl 3p": 25}, "shares_of_the_lowest_empty_state_percent": {"the rest": 100}}, "structure": {"cell": {"a": 5.081}, "sites": [["Cu", "4a", 0, 0, 0], ["Cl", "4b", 0.5, 0.5, 0.5]], "relaxed_in": "r²SCAN", "starting_structure": "a calculated one from the Materials Project"}, "ground_state": {"method": "r²SCAN", "program": "our DFT code", "energy_above_hull_meV_per_atom": 194, "magnetic_order": "none"}, "notes_on_the_results": {"notes": ["The rest of the states lies in shells that aren't named, such as most elements' outer s, or in no orbital, as between the atoms. At the conduction-band bottom it is so large that the named shells are a poor description. Most metals' empty p shells aren't projected on, so their neighbours' counts and shares take in part of that weight.", "The remaining notes are on the crystal's structure and ground state.", "Another structure of this formula, one from the Materials Project in space group F-43m, lies 141 meV per atom below the crystal."]}, "run_times": {"this_property": ["Our DFT code, r²SCAN single point with density of states (2 atoms, 10×10×10 k-mesh, 19×19×19 k-mesh for the density of states): 4 s on 4 vCPUs (Intel Xeon)."]}}